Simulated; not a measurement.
{"formula": "PbLa4Se3", "space_group": "I4/mmm", "property": "band gap", "method": {"name": "HSE06, without phonons or spin–orbit coupling, but for the values that name the coupling", "program": "dft", "known_error": "In our tests HSE06 closed several narrow gaps, of up to 0.3 eV, and an optical one of 0.75 eV. A zero can also be false where the real crystal has a lower symmetry."}, "notes": ["The calculation keeps the crystal's symmetry, so it could miss a gap that needs orbitals or charges to order, or atoms to pair."], "values": {"band_gap_eV": 0.0, "band_gap_with_spin_orbit_eV": 0.0}, "structure": {"cell": {"a": 6.234, "c": 12.448}, "sites": [["Pb", "2a", 0, 0, 0], ["La", "4c", 0, 0.5, 0], ["La", "4e", 0, 0, 0.2557], ["Se", "2b", 0, 0, 0.5], ["Se", "4d", 0, 0.5, 0.25]], "relaxed_in": "r²SCAN+rVV10", "starting_structure": "a calculated one from the Alexandria database"}, "ground_state": {"method": "r²SCAN+rVV10", "program": "dft", "energy_above_hull_meV_per_atom": 1, "band_gap_eV": 0.0, "band_gap_with_spin_orbit_eV": 0.0, "magnetic_order": "none"}, "notes_on_the_results": {"notes": ["When HSE06 is made self-consistent with spin–orbit coupling, there is still no gap."]}, "run_times": {"this_property": ["HSE06 single point with band energies (8 atoms, 75 k-points, bands at 9 k-points): 19 s on 16 vCPUs (Intel Xeon).", "r²SCAN+SOC single point with band energies (8 atoms, 147 k-points, with a search for the band edges over many further k-points): 74 s on 16 vCPUs (Intel Xeon).", "HSE06+SOC single point with band energies (8 atoms, 75 k-points, bands at 3 k-points): 4.0 min on 32 vCPUs (Intel Xeon).", "r²SCAN single point, 2 runs (8 atoms): 8 s (36 k-points) and 23 s (392 k-points) on 4 vCPUs (Intel Xeon).", "r²SCAN single point with band energies (8 atoms, 200 k-points, bands at 100 k-points): 9 s on 16 vCPUs (Intel Xeon).", "Together these used 2.6 vCPU-hours."]}}